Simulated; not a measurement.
{"material": "amorphous SiO₂/largely crystalline HfO₂ with an oxide layer of 75% B and 25% Li", "family": "dipole layers between amorphous silica and largely crystalline hafnia", "design": {"dopant": "Li", "codopant": "B", "share": 75}, "added_cations_1e14_per_cm2": {"B": 5.44, "Li": 1.81}, "method": "Learned potentials made this structure. NEP89 quenched the two films, and PET-MAD relaxed them, and then, with every mass set to 25 u, melted the middle of the stack at 5000 K, held it at 3200 K for 4.5 ps, cooled it to 1400 K in 9 ps and then to 100 K, and relaxed it. r²SCAN at 500 eV (PAW, Γ point, dipole correction) then relaxed it for up to 12 steps, towards 0.12 eV/Å. Atoms tagged 0 stayed where the potentials put them, and those tagged 2 moved as one body. The undoped stacks' and crystalline oxides' values were calculated beforehand in the DFT code, with the same PAW files. A threshold shift is the vacuum step of a blank, which is the same stack with a layer of HfO₂, less this stack's.", "check_against_measurements": "This method missed its check: for six elements, differences between mean shifts were 0.32 V off, where 0.25 was allowed and predicting no change gives 0.44. That supports a large change's direction, and not its size. The other quantities are unchecked. No measured shift was compared for B. No measured shift was compared for Li.", "limits": "There is no silicon channel, gate metal or fixed charge, and the layer was put at the interface by hand. The potentials have no explicit long-range electrostatics. PET-MAD's energies favour large dipoles more than r²SCAN's do, so it probably exaggerates differences between layers. The slab's free faces can set its gap. The melt's height is fixed by an assumed volume for each oxide, which the added thickness mostly repeats.", "note": "This is one small glass. Its step scatters from glass to glass by 0.6 to 1.2 V, depending on the layer, so only the mean of many is a prediction. A state's shares are as the DFT code divides it among the atoms, and another division would give other shares.", "zero_of_the_shifts": "The blank only adds HfO₂ to HfO₂, which should shift nothing, yet its vacuum step lies 0.26 ± 0.05 V from that of the stack with no layer, for an unknown cause. So the zero of these shifts is unsure by about that much, and those from the blank were mostly more negative than the measured ones.", "threshold_shift_of_all_cells_V": {"mean": -0.619, "standard_error": 0.096, "cells": 128, "mean_from_the_stack_with_no_layer": -0.355}, "r2SCAN": {"vacuum_step_hafnia_less_silica_eV": -0.482, "slab_gap_eV": 4.357, "highest_filled_state_shares": {"O": 0.94, "Si": 0.0, "Hf": 0.05, "B": 0.01, "Li": 0.0}, "lowest_empty_state_shares": {"O": 0.4, "Si": 0.0, "Hf": 0.6, "B": 0.0, "Li": 0.0}, "threshold_shift_V": -0.315, "largest_force_left_eV_per_angstrom": 0.076, "dopants": {"B": {"effective_coordination_number": 2.78, "oxygen_bond_angstrom": 1.349, "share_of_its_oxygens_on_Si": 0.06, "share_of_its_oxygens_on_Hf": 0.81}, "Li": {"effective_coordination_number": 2.84, "oxygen_bond_angstrom": 1.877, "share_of_its_oxygens_on_Si": 0.5, "share_of_its_oxygens_on_Hf": 0.5}}, "Si_O_Si_bridges": 46, "oxygens_on_one_Si": 4, "O_O_bonds": 0}, "structure_from_the_learned_potentials": {"cell_angstrom": [10.5, 10.5, 28.0], "elements": "O Si O O Si O O O Si O O O Si Si O O Si O O Si Si Si O O O O O O O Si Si O O Si O Si Si O Si O O O O O O O Si O O Si O Si O Si O Si O O O Si O O O Si O O Si Si O O O O O O Hf O O Hf O Hf O Hf O O Hf O O O O O O Hf O O Hf Hf O O Hf O Hf O O O O O O Hf Hf Hf O Hf O Hf Hf O Hf O O O O Hf O O O Hf Hf O O Hf O O O Hf O O Hf O O O Hf O O O O O B B O O B O B O Li O B O O Li O B", "tags": "111010011110011110000000011011011100110100001000111110100110100100001011222122221211212122112121111122112111112221121122112212211222121112221221111111111111111111", "positions_angstrom": [[9.113, 9.781, 14.467], [0.015, 9.852, 13.707], [5.985, 6.188, 8.953], [5.727, 4.44, 7.158], [2.877, 8.074, 10.858], [9.86, 3.636, 5.759], [4.069, 10.345, 7.497], [7.446, 7.732, 10.236], [0.739, 1.707, 11.763], [6.806, 3.863, 9.515], [5.15, 5.326, 11.83], [3.89, 1.062, 5.155], [5.192, 7.603, 5.943], [6.166, 0.952, 10.778], [0.9, 4.97, 9.91], [3.254, 5.695, 8.891], [1.687, 6.126, 9.079], [2.062, 2.992, 5.507], [9.553, 6.292, 5.917], [6.739, 4.906, 8.316], [4.602, 10.347, 5.952], [10.162, 10.208, 6.385], [0.714, 2.523, 7.695], [4.682, 3.587, 5.071], [3.867, 2.398, 7.413], [6.439, 9.688, 15.016], [2.3, 1.501, 12.085], [0.279, 1.008, 5.587], [8.904, 2.322, 8.956], [8.44, 8.584, 9.204], [3.622, 2.554, 5.794], [1.711, 7.604, 9.802], [4.811, 1.158, 11.646], [7.775, 8.833, 11.463], [6.201, 0.14, 6.12], [4.479, 6.776, 8.786], [1.074, 6.995, 12.963], [0.452, 1.409, 10.187], [4.22, 1.172, 8.439], [3.134, 1.144, 9.617], [7.399, 4.626, 5.183], [4.439, 8.884, 5.245], [8.222, 4.952, 7.63], [5.248, 6.187, 5.148], [5.68, 1.122, 9.206], [1.017, 6.368, 7.624], [5.783, 4.693, 5.566], [9.318, 7.638, 8.252], [0.111, 5.946, 12.152], [0.011, 4.625, 11.248], [2.983, 9.624, 11.256], [3.333, 0.703, 11.176], [10.449, 0.654, 12.709], [8.778, 4.847, 6.083], [6.677, 10.017, 11.307], [7.301, 9.563, 6.622], [8.658, 9.953, 5.844], [0.462, 3.279, 12.041], [2.523, 7.213, 12.181], [10.303, 7.266, 7.008], [7.382, 1.992, 11.108], [10.142, 0.188, 7.939], [4.367, 7.405, 7.313], [8.079, 3.086, 10.125], [7.586, 9.566, 8.225], [0.325, 8.695, 6.354], [10.347, 1.604, 8.706], [0.586, 2.57, 6.079], [8.978, 4.246, 10.819], [6.732, 8.081, 6.22], [9.074, 9.368, 10.514], [4.296, 7.746, 10.083], [8.8, 9.489, 20.915], [5.3, 6.767, 21.114], [1.801, 8.241, 22.5], [7.034, 5.422, 19.345], [3.542, 1.845, 22.924], [0.047, 0.404, 21.394], [5.293, 4.237, 20.918], [0.047, 5.653, 21.401], [1.377, 6.401, 14.41], [5.302, 8.24, 22.504], [1.535, 5.416, 17.018], [9.117, 5.333, 17.011], [7.048, 0.403, 21.401], [3.571, 8.104, 18.668], [7.046, 1.842, 22.929], [6.944, 0.231, 19.313], [0.05, 9.536, 22.867], [1.798, 6.766, 21.112], [3.535, 0.11, 19.253], [8.754, 4.459, 18.838], [1.797, 1.517, 21.108], [7.008, 8.212, 18.838], [8.794, 2.989, 22.505], [1.99, 9.305, 18.811], [1.414, 8.426, 16.639], [4.214, 6.286, 15.497], [6.948, 1.341, 17.601], [9.152, 6.435, 14.964], [1.795, 2.988, 22.501], [7.053, 9.536, 22.877], [1.211, 10.065, 14.808], [7.545, 2.018, 15.72], [3.55, 7.096, 22.924], [1.817, 0.164, 16.998], [3.558, 4.924, 19.17], [5.456, 4.249, 18.691], [0.125, 1.523, 17.726], [0.018, 6.969, 17.261], [0.047, 1.842, 22.925], [3.548, 5.653, 21.399], [8.799, 6.767, 21.113], [3.488, 1.704, 16.729], [1.671, 4.3, 18.741], [8.797, 1.52, 21.112], [2.694, 5.146, 15.252], [0.088, 8.161, 18.86], [3.552, 9.539, 22.875], [0.051, 7.094, 22.928], [2.013, 2.48, 17.982], [8.716, 9.228, 18.721], [5.305, 9.487, 20.919], [5.298, 1.516, 21.115], [10.266, 3.077, 18.872], [8.801, 8.24, 22.502], [7.047, 5.652, 21.402], [0.041, 5.593, 19.2], [3.239, 4.609, 13.289], [3.547, 0.403, 21.398], [7.038, 4.285, 22.878], [1.804, 9.488, 20.914], [5.038, 2.39, 17.784], [5.294, 2.991, 22.503], [6.484, 6.905, 15.618], [0.224, 0.187, 19.267], [5.269, 9.141, 18.894], [8.789, 4.239, 20.92], [7.052, 7.093, 22.929], [1.795, 4.238, 20.918], [7.899, 8.105, 14.949], [0.04, 4.285, 22.875], [3.543, 4.288, 22.876], [7.365, 3.056, 18.495], [0.352, 8.454, 12.946], [8.475, 4.111, 15.063], [8.644, 2.849, 15.632], [4.2, 4.986, 12.553], [8.944, 8.219, 16.875], [9.86, 2.476, 16.111], [5.411, 10.196, 15.725], [5.608, 5.189, 17.021], [5.461, 6.143, 16.048], [5.602, 10.21, 17.153], [6.338, 6.359, 10.955], [3.105, 3.226, 15.66], [1.472, 9.652, 16.061], [8.803, 0.425, 17.561], [4.326, 0.417, 15.359], [7.699, 0.541, 14.512], [7.757, 8.112, 12.863], [8.879, 5.288, 15.614]]}, "structure_after_r2SCAN": {"cell_angstrom": [10.5, 10.5, 28.0], "elements": "O Si O O Si O O O Si O O O Si Si O O Si O O Si Si Si O O O O O O O Si Si O O Si O Si Si O Si O O O O O O O Si O O Si O Si O Si O Si O O O Si O O O Si O O Si Si O O O O O O Hf O O Hf O Hf O Hf O O Hf O O O O O O Hf O O Hf Hf O O Hf O Hf O O O O O O Hf Hf Hf O Hf O Hf Hf O Hf O O O O Hf O O O Hf Hf O O Hf O O O Hf O O Hf O O O Hf O O O O O B B O O B O B O Li O B O O Li O B", "tags": "111010011110011110000000011011011100110100001000111110100110100100001011222122221211212122112121111122112111112221121122112212211222121112221221111111111111111111", "positions_angstrom": [[9.346, 10.04, 14.539], [0.185, 10.005, 13.685], [6.001, 6.206, 8.941], [5.727, 4.44, 7.158], [2.88, 8.123, 10.838], [9.86, 3.636, 5.759], [4.069, 10.345, 7.497], [7.54, 7.751, 10.281], [0.8, 1.812, 11.73], [6.82, 3.886, 9.526], [5.236, 5.355, 11.732], [3.89, 1.062, 5.155], [5.192, 7.603, 5.943], [6.177, 0.998, 10.737], [0.887, 5.038, 9.916], [3.253, 5.703, 8.902], [1.693, 6.168, 9.081], [2.062, 2.992, 5.507], [9.553, 6.292, 5.917], [6.739, 4.906, 8.316], [4.602, 10.347, 5.952], [10.162, 10.208, 6.385], [0.714, 2.523, 7.695], [4.682, 3.587, 5.071], [3.867, 2.398, 7.413], [6.662, 10.163, 14.838], [2.355, 1.593, 12.063], [0.279, 1.008, 5.587], [8.907, 2.332, 8.96], [8.47, 8.61, 9.198], [3.622, 2.554, 5.794], [1.719, 7.661, 9.767], [4.84, 1.195, 11.625], [7.834, 8.952, 11.428], [6.201, 0.14, 6.12], [4.479, 6.776, 8.786], [1.081, 7.081, 12.966], [0.498, 1.479, 10.168], [4.22, 1.172, 8.439], [3.142, 1.142, 9.613], [7.399, 4.626, 5.183], [4.439, 8.884, 5.245], [8.222, 4.952, 7.63], [5.248, 6.187, 5.148], [5.692, 1.189, 9.17], [1.017, 6.368, 7.624], [5.783, 4.693, 5.566], [9.318, 7.638, 8.252], [0.098, 6.045, 12.15], [0.011, 4.713, 11.258], [2.988, 9.667, 11.267], [3.36, 0.739, 11.176], [10.499, 0.756, 12.645], [8.778, 4.847, 6.083], [6.669, 10.038, 11.16], [7.301, 9.563, 6.622], [8.658, 9.953, 5.844], [0.507, 3.373, 12.027], [2.518, 7.253, 12.151], [10.303, 7.266, 7.008], [7.396, 2.023, 11.111], [10.142, 0.188, 7.939], [4.367, 7.405, 7.313], [8.101, 3.113, 10.131], [7.586, 9.566, 8.225], [0.325, 8.695, 6.354], [10.347, 1.604, 8.706], [0.586, 2.57, 6.079], [8.985, 4.289, 10.823], [6.732, 8.081, 6.22], [9.109, 9.469, 10.449], [4.287, 7.783, 10.052], [9.171, 9.93, 20.754], [5.671, 7.207, 20.954], [2.172, 8.681, 22.339], [7.408, 5.844, 19.173], [3.913, 2.286, 22.763], [0.418, 0.845, 21.233], [5.664, 4.678, 20.757], [0.418, 6.094, 21.24], [1.391, 6.494, 14.421], [5.673, 8.68, 22.344], [1.937, 5.753, 16.938], [9.543, 5.706, 16.789], [7.419, 0.843, 21.24], [3.955, 8.552, 18.572], [7.417, 2.283, 22.768], [7.295, 0.682, 19.155], [0.421, 9.976, 22.706], [2.169, 7.207, 20.952], [3.882, 0.6, 19.011], [9.124, 4.89, 18.657], [2.168, 1.957, 20.947], [7.378, 8.671, 18.683], [9.165, 3.43, 22.344], [2.348, 9.711, 18.667], [1.835, 8.743, 16.529], [4.428, 6.543, 15.212], [7.323, 1.759, 17.438], [9.024, 6.735, 14.718], [2.166, 3.429, 22.341], [7.424, 9.977, 22.717], [1.477, 10.264, 14.651], [7.927, 2.303, 15.541], [3.921, 7.537, 22.763], [2.084, 0.508, 16.83], [3.92, 5.323, 19.043], [5.816, 4.673, 18.543], [0.472, 1.914, 17.573], [0.454, 7.31, 17.206], [0.418, 2.282, 22.764], [3.919, 6.094, 21.238], [9.17, 7.207, 20.952], [3.876, 1.966, 16.8], [2.051, 4.643, 18.626], [9.168, 1.96, 20.951], [2.937, 5.335, 15.148], [0.499, 8.572, 18.762], [3.923, 9.979, 22.715], [0.422, 7.534, 22.768], [2.362, 2.799, 17.933], [9.125, 9.622, 18.585], [5.676, 9.928, 20.758], [5.669, 1.956, 20.954], [10.614, 3.49, 18.694], [9.172, 8.681, 22.341], [7.418, 6.092, 21.242], [0.418, 6.012, 19.038], [3.278, 4.712, 13.167], [3.918, 0.843, 21.237], [7.409, 4.725, 22.718], [2.175, 9.928, 20.754], [5.438, 2.803, 17.722], [5.665, 3.431, 22.343], [6.477, 7.595, 15.777], [0.572, 0.598, 19.125], [5.654, 9.596, 18.728], [9.16, 4.68, 20.76], [7.423, 7.533, 22.769], [2.166, 4.678, 20.758], [8.052, 8.468, 14.964], [0.411, 4.725, 22.714], [3.914, 4.728, 22.715], [7.779, 3.51, 18.216], [0.415, 8.57, 12.951], [8.793, 4.4, 14.924], [9.017, 3.147, 15.456], [4.267, 5.044, 12.444], [9.339, 8.485, 16.794], [10.25, 2.788, 15.903], [5.631, 10.64, 15.548], [5.798, 5.609, 16.873], [5.584, 6.605, 15.957], [5.87, 10.734, 16.99], [6.532, 6.281, 10.92], [3.486, 3.52, 15.71], [1.805, 9.957, 15.918], [9.17, 0.786, 17.42], [4.467, 0.74, 15.23], [8.007, 0.867, 14.334], [7.895, 8.424, 12.891], [9.108, 5.617, 15.442]]}, "run_times": ["melt and quench of 2 cells with the learned potential PET-MAD, 64 runs (162 atoms): 2,270 to 5,914 s each on 4 vCPUs (AMD EPYC, Intel Xeon).", "r²SCAN relaxation, 128 runs (162 atoms): 100 to 643 s each on 16 vCPUs (AMD EPYC, Intel Xeon).", "HSE06 single point, 4 runs (162 atoms): 391 to 588 s each on 16 vCPUs (AMD EPYC)."]}